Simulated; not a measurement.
{"formula": "Li2PbTa2O7", "space_group": "I4/mmm", "property": "electric field gradients and quadrupole couplings", "method": {"name": "r²SCAN", "program": "dft", "known_error": "In our tests on 74 crystals, 83 quadrupole couplings of various elements lay typically 10% from the measured ones, and within 25% four times in five, though small ones can be far off."}, "notes": ["The gradients are for atoms at rest. Vzz is the tensor's principal value of largest size. A coupling is the size of eQVzz/h, for the isotope's tabulated quadrupole moment Q (Stone, IAEA, INDC(NDS)-0833, 2021). A site's number counts its element's sites in the structure's order.", "Spin–orbit coupling is left out, which can move the gradients at and beside Pb and Ta. In our tests it moved some heavy elements' by next to nothing, and Bi's in Bi₂Se₃ by over half.", "We haven't compared a gradient at Pb with measurement, so the known error doesn't cover it.", "The remaining notes are on the crystal's structure and ground state.", "The gap in r²SCAN is typically 20 to 30% too narrow, by our tests."], "values": {"sites": {"Li": {"Vzz_1e21_V_per_m2": 0.23, "asymmetry": 0.0, "Vzz_axis": "along c", "isotope": "7Li", "quadrupole_coupling_size_MHz": 0.222, "highest_NQR_line_MHz": 0.111}, "Pb": {"Vzz_1e21_V_per_m2": 5.01, "asymmetry": 0.0}, "Ta": {"Vzz_1e21_V_per_m2": -7.47, "asymmetry": 0.0, "isotope": "181Ta", "quadrupole_coupling_size_MHz": 572, "highest_NQR_line_MHz": 123}, "O1": {"Vzz_1e21_V_per_m2": 0.77, "asymmetry": 0.0, "isotope": "17O", "quadrupole_coupling_size_MHz": 0.475, "highest_NQR_line_MHz": 0.143}, "O2": {"Vzz_1e21_V_per_m2": -1.97, "asymmetry": 0.0, "isotope": "17O", "quadrupole_coupling_size_MHz": 1.22, "highest_NQR_line_MHz": 0.367}, "O3": {"Vzz_1e21_V_per_m2": 1.83, "asymmetry": 0.37, "isotope": "17O", "quadrupole_coupling_size_MHz": 1.13, "highest_NQR_line_MHz": 0.331}}}, "structure": {"cell": {"a": 3.962, "c": 18.166}, "sites": [["Li", "4d", 0, 0.5, 0.25], ["Pb", "2a", 0, 0, 0], ["Ta", "4e", 0, 0, 0.3831], ["O", "2b", 0, 0, 0.5], ["O", "4e", 0, 0, 0.2804], ["O", "8g", 0, 0.5, 0.1079]], "relaxed_in": "r²SCAN", "starting_structure": "a calculated one, made by putting other elements into a structure from the Materials Project or the Crystallography Open Database and relaxing it with the learned potential PET-OMat"}, "ground_state": {"method": "r²SCAN", "program": "dft", "energy_above_hull_meV_per_atom": 25, "magnetic_order": "none"}, "run_times": {"this_property": ["r²SCAN single point with electric field gradients (12 atoms, 256 k-points): 8 s on 4 vCPUs (Intel Xeon)."]}}